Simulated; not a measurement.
{"material": "amorphous Ge₄₉S₅₁", "family": "infrared chalcogenide glasses", "design": {"base": "Ge", "second": "S", "second_percent": 51, "third": null, "third_percent": 0, "fourth": null, "fourth_percent": 0}, "nominal_atomic_percent": {"Ge": 49.0, "S": 51.0}, "method": "One cell of this glass, which learned potentials quenched from the melt and DFT then relaxed. One cell's values scatter about the glass's. The melts were cooled under a load, which was chosen to bring six trial glasses near their measured densities. So fast a quench leaves more disorder than a real glass has, and the composition may really crystallise or unmix. VASP then calculated the cells in r²SCAN+rVV10 at one k-point, without spin. A cell counts as relaxed if no force is over 0.15 eV/Å. A learned potential proposes how the ions follow a strain or a field, and directions in which it slides are pinned. That can leave one cell's modulus a fifth too high. The moduli are Voigt's averages, an upper bound. Neighbours are counted within 0.4 Å of the sum of their covalent radii but not across four-membered rings, and their means are over the atoms. The mean bond length averages each kind of bond's median. The formation energy is from the elements' crystals and molecules, whose runs had their own cutoff and k-meshes, with no correction. The electrons' responses are plain r²SCAN's. The spectrum is of independent electrons on a finer mesh, with the empty bands raised by HSE06's shift. Tauc's line is fitted where α is 100,000 to 400,000 per cm. The index is at 1550 nm, from that spectrum alone. The index leaves out the defects' absorption, below the Tauc gap or under 0.25 eV in r²SCAN. A nearly gapless cell's index can be a fifth from the others'.", "check_against_measurements": {"summary": "Against measurements on chalcogenide films and glasses, this method's mean error, and its root-mean-square error in a change, were: density 3% low and 4% (32 cases, and 1 with no value); Young's modulus 14% low and 20% (32 cases); index 7% high and 11% (18 cases); dielectric constant κ 4% high and 24% (8 cases, and 2 with no value); Tauc gap 22% low and 29% (27 cases). Over amorphous materials of all sorts, they were 1% high and 2% for 50 bond lengths, and 1% high and 13% for 53 coordination numbers. Between like materials the Tauc gap did no better than predicting no change. There were too few cases to judge dielectric constant κ. No formation energy or thermal conductivity was compared.", "properties": {"density": {"bar": "met", "least_change_taken_as_resolved": "10%"}, "Young's modulus": {"bar": "missed, with an error in a change of 20%, against a bar of 13% and 44% for predicting no change", "least_change_taken_as_resolved": "22%"}, "refractive index": {"bar": "missed, with an error in a change of 11%, against a bar of 3.5% and 22% for predicting no change", "least_change_taken_as_resolved": "13%"}, "mean bond length": {"bar": "missed, with an error in a change of 2.7% among films, against a bar of 2% and 22% for predicting no change", "least_change_taken_as_resolved": "4%"}, "mean coordination number": {"bar": "missed, with an error in a change of 13% (15% among films), against a bar of 10% and 69% for predicting no change", "least_change_taken_as_resolved": "17%"}}, "failed": {"Tauc gap, between like materials": "an error in a change of 29%, against a bar of 9% and 24% for predicting no change"}}, "atoms_in_the_cell": {"Ge": 49, "S": 51}, "density_g_per_cm3": 3.666, "youngs_modulus_gpa": 35.215, "mean_coordination": 2.98, "mean_bond_length_angstrom": 2.371, "formation_energy_ev_per_atom": -0.168, "bulk_modulus_gpa": 24.359, "shear_modulus_gpa": 13.985, "failures": [], "structure_from_the_learned_potential": {"cubic_cell_side_angstrom": 13.313, "positions_angstrom": {"Ge": [[3.357, 7.046, 0.374], [5.003, 9.149, 3.499], [9.42, 7.261, 9.096], [0.077, 12.297, 11.065], [8.967, 11.937, 2.946], [1.594, 6.451, 9.409], [9.352, 8.174, 12.697], [5.855, 3.148, 9.919], [4.617, 11.706, 12.88], [7.862, 3.406, 1.269], [1.212, 10.765, 8.023], [7.379, 10.589, 1.352], [6.788, 11.745, 7.634], [1.147, 5.485, 12.577], [8.453, 5.437, 5.353], [4.421, 1.286, 1.931], [9.765, 10.886, 5.095], [3.31, 3.533, 1.872], [11.749, 3.536, 6.036], [0.072, 3.355, 7.909], [5.697, 4.359, 6.046], [11.415, 13.217, 7.782], [11.89, 0.374, 4.302], [4.184, 0.534, 8.481], [1.048, 5.425, 5.284], [0.743, 7.992, 5.378], [9.6, 4.826, 11.791], [12.442, 8.314, 1.413], [2.092, 12.969, 7.184], [8.105, 5.219, 9.834], [12.639, 2.716, 10.213], [10.392, 8.336, 5.272], [6.146, 5.835, 2.418], [10.114, 1.001, 12.246], [2.062, 12.918, 4.644], [11.3, 6.975, 7.394], [5.73, 12.296, 4.621], [2.734, 5.291, 3.537], [0.427, 1.335, 0.164], [5.128, 13.003, 10.697], [10.03, 5.248, 2.04], [12.132, 4.392, 11.999], [5.109, 7.753, 8.872], [2.758, 9.409, 4.619], [2.289, 9.782, 10.034], [6.901, 1.081, 1.574], [5.641, 9.533, 7.028], [12.967, 12.263, 1.198], [8.903, 10.418, 10.377]], "S": [[1.015, 8.089, 10.806], [3.232, 0.12, 0.5], [5.612, 1.717, 11.585], [7.583, 0.362, 3.681], [0.909, 1.143, 11.095], [2.072, 7.04, 2.317], [13.216, 9.044, 7.21], [10.519, 1.774, 5.393], [4.462, 9.63, 10.192], [9.131, 6.875, 3.716], [8.617, 6.141, 0.163], [4.045, 2.765, 8.644], [7.506, 3.637, 4.598], [7.23, 12.217, 9.842], [2.971, 7.2, 7.851], [8.348, 9.106, 8.49], [10.789, 1.451, 9.977], [11.933, 11.793, 5.466], [5.538, 8.005, 1.634], [7.79, 3.239, 8.76], [12.54, 4.56, 4.249], [6.97, 12.598, 0.122], [4.707, 5.99, 4.371], [10.266, 9.239, 1.083], [10.106, 4.867, 6.873], [12.306, 8.589, 3.933], [5.253, 11.194, 2.514], [0.239, 0.955, 7.348], [0.597, 1.108, 3.713], [8.535, 2.913, 12.433], [1.405, 3.418, 0.664], [6.718, 9.251, 4.969], [6.987, 6.253, 6.755], [2.244, 4.725, 10.653], [4.607, 4.938, 0.667], [3.625, 10.574, 6.383], [10.873, 13.266, 2.305], [11.756, 12.021, 12.516], [12.536, 11.409, 9.203], [10.708, 7.694, 10.971], [1.897, 3.964, 6.752], [1.809, 11.053, 3.412], [7.564, 9.176, 11.892], [5.946, 0.461, 7.073], [11.702, 2.499, 0.069], [11.989, 6.07, 1.277], [1.864, 11.188, 11.775], [6.016, 5.241, 10.722], [12.867, 5.626, 8.755], [4.03, 0.771, 4.155], [8.864, 12.107, 6.806]]}}, "structure_relaxed_by_dft": {"cubic_cell_side_angstrom": 13.301, "positions_angstrom": {"Ge": [[3.068, 6.872, 0.214], [5.193, 9.033, 3.501], [9.812, 7.549, 8.95], [0.051, 12.074, 11.091], [8.766, 11.962, 2.927], [1.543, 6.277, 9.492], [9.386, 8.211, 12.545], [5.953, 3.691, 10.131], [4.707, 12.063, 12.676], [7.909, 3.928, 1.957], [1.093, 10.558, 8.032], [7.298, 10.976, 1.056], [6.543, 11.917, 7.738], [1.116, 5.217, 12.586], [8.628, 5.407, 5.233], [4.189, 1.351, 2.056], [9.362, 10.796, 5.111], [3.041, 3.559, 2.025], [11.729, 3.37, 5.994], [0.136, 2.799, 7.707], [6.448, 3.748, 6.908], [11.162, 12.979, 7.776], [11.774, 0.162, 4.37], [3.8, 1.197, 8.36], [0.951, 5.325, 5.642], [0.544, 7.975, 4.917], [9.709, 4.755, 11.724], [12.308, 8.77, 1.344], [2.161, 12.657, 7.187], [8.363, 5.603, 9.826], [12.712, 2.577, 10.078], [10.449, 8.402, 5.184], [5.881, 5.594, 2.359], [9.913, 1.099, 12.056], [1.969, 12.646, 4.652], [11.693, 6.802, 7.268], [5.661, 12.297, 4.646], [2.586, 5.357, 3.676], [0.346, 1.155, 0.182], [4.865, 0.136, 10.506], [10.491, 5.372, 2.046], [12.17, 4.208, 11.866], [5.008, 7.515, 8.778], [2.839, 9.223, 4.534], [2.281, 9.583, 10.005], [6.659, 1.527, 1.777], [5.686, 9.54, 7.109], [12.792, 11.931, 1.247], [8.809, 10.574, 10.402]], "S": [[1.022, 7.94, 10.894], [3.142, 0.131, 0.558], [5.331, 2.133, 11.56], [7.418, 0.44, 3.696], [0.869, 0.959, 11.088], [2.188, 7.154, 2.321], [13.19, 8.948, 7.003], [10.482, 1.537, 5.593], [4.45, 9.326, 10.225], [9.287, 6.92, 3.678], [8.963, 6.156, 0.121], [4.599, 3.951, 8.419], [8.149, 3.508, 4.255], [7.046, 12.38, 9.906], [2.795, 7.091, 7.864], [8.698, 9.377, 8.333], [10.77, 1.538, 9.784], [11.659, 11.613, 5.58], [5.974, 7.82, 1.765], [7.91, 3.467, 8.962], [12.605, 4.285, 4.206], [6.858, 13.155, 0.179], [4.736, 5.544, 4.342], [10.022, 9.334, 1.048], [10.157, 4.757, 6.859], [12.089, 9.208, 3.665], [5.355, 11.094, 2.49], [0.092, 0.541, 7.326], [0.498, 0.861, 3.746], [8.54, 2.957, 12.329], [1.176, 3.314, 0.755], [6.827, 9.226, 5.085], [7.116, 6.102, 6.677], [2.346, 4.562, 10.698], [4.369, 4.839, 0.645], [3.639, 10.416, 6.338], [10.73, 13.147, 2.351], [11.692, 11.781, 12.507], [12.47, 11.155, 9.267], [10.923, 8.002, 10.934], [1.977, 3.409, 6.69], [2.005, 10.936, 3.228], [7.531, 8.968, 11.649], [5.698, 0.653, 7.129], [11.635, 2.381, 13.285], [12.323, 6.45, 1.279], [1.939, 11.083, 11.726], [6.414, 5.691, 11.038], [12.789, 5.505, 8.978], [3.879, 0.674, 4.241], [8.49, 12.297, 6.594]]}}, "run_times": ["melt and quench on a learned NEP in LAMMPS, and an anneal on PET-MAD-S 1.6, 6 runs (100 atoms): 829 to 928 s each on 4 vCPUs (Intel Xeon).", "r²SCAN+rVV10 relaxation in VASP, 6 runs (100 atoms): 353 to 1,541 s each on 16 vCPUs (AMD EPYC, Intel Xeon).", "r²SCAN response to a field in VASP, 4 runs (100 atoms): 1,248 to 2,606 s each on 16 vCPUs (AMD EPYC, Intel Xeon).", "r²SCAN+rVV10 force constants in VASP, 4 runs (100 atoms): 432 to 709 s each on 16 vCPUs (AMD EPYC, Intel Xeon).", "r²SCAN+rVV10 elastic constants in VASP, 6 runs (100 atoms): 592 to 1,098 s each on 16 vCPUs (AMD EPYC, Intel Xeon).", "HSE06 levels in VASP, 4 runs (100 atoms): 120 to 210 s each on 16 vCPUs (AMD EPYC, Intel Xeon).", "r²SCAN optical spectrum in VASP, 4 runs (100 atoms): 342 to 619 s each on 16 vCPUs (AMD EPYC, Intel Xeon)."]}